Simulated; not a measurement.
{"formula": "BaInAlTe4", "space_group": "P4/nbm", "property": "refractive index and optical absorption", "method": {"name": "r²SCAN+rVV10 by independent particles, moved to HSE06's gap, without excitons, local fields, phonons or spin–orbit coupling", "program": "dft", "known_error": "In our tests on 54 crystals with direct gaps over 1.2 eV, it missed the refractive index measured below the gap by 3% on average, while Abbe numbers were about a quarter too high, and absorption near the edge was often only half the measured."}, "notes": ["If p, d or f levels of Te form a band edge, spin–orbit coupling mixes them, which can brighten a weak or forbidden transition, though not one that parity forbids, and can shrink the spread between polarisations.", "The onsets share the error of HSE06's gap. In our tests on 150 semiconductors to which it gave 1 to 4 eV, HSE06 missed the measured gap by 0.3 eV on average, and was up to about 1 eV too narrow in ionic ones.", "The remaining notes are on the crystal's structure and ground state.", "The gap in r²SCAN+rVV10 is typically 20 to 30% too narrow, by our tests.", "With spin–orbit coupling a gap in r²SCAN+rVV10 is usually too narrow, so it needn't be nearer the real one than the gap without."], "caution": "Some of these results are doubtful; see the notes after them.", "structure": {"origin_choice": 2, "cell": {"a": 8.606, "c": 7.01}, "sites": [["Ba", "2a", 0.25, 0.25, 0], ["In", "2d", 0.75, 0.25, 0.5], ["Al", "2c", 0.75, 0.25, 0], ["Te", "8m", 0.0786, 0.9214, 0.2345]], "relaxed_in": "r²SCAN+rVV10", "starting_structure": "a calculated one, made by putting other elements into a structure from the Materials Project or the Crystallography Open Database and relaxing it with the learned potential PET-OMat"}, "values": {"refractive_index_at_long_wavelengths": 2.63, "electronic_permittivity": 6.94, "refractive_index_at_589_nm": 3.0, "refractive_index_at_589_nm_by_polarisation": {"across c": 2.87, "along c": 3.25}, "birefringence_at_long_wavelengths": 0.244, "birefringence_at_589_nm": 0.377, "abbe_number": null, "onset_of_direct_absorption_at_1_per_μm_eV": 2.03, "onset_above_band_gap_eV": 0.37, "onset_of_direct_absorption_at_10_per_μm_eV": 2.66, "direct_absorption_at_589_nm_per_μm": 1.2, "efficiency_of_an_ideal_solar_cell_0.5_μm_thick_by_direct_absorption_percent": 17.5}, "ground_state": {"method": "r²SCAN+rVV10", "program": "dft", "energy_above_hull_meV_per_atom": 3, "magnetic_order": "none"}, "notes_on_the_results": {"notes": ["Every transition is moved up by 0.39 eV, which makes the least direct gap 1.83 eV, as in HSE06. The band gap in HSE06 is 1.66 eV, and without phonons nothing is absorbed between the two.", "The transition across r²SCAN+rVV10's least direct gap, at Γ, is weak: its Kane energy 2|p|²/m is 0.80 eV, as a mean over polarisations (1.2 across c and 0.00 along c). That is summed over the 2 transitions within about 0.03 eV of the lowest. The first transition at that point whose mean Kane energy is 1 eV or more lies 0.10 eV higher.", "Some polarisation reaches 1 per μm at 1.97 eV, and at 2.26 eV all of them do, a spread of 0.29 eV. By axis, it is first reached at 2.26 eV across c and 1.97 eV along c.", "Up to 9 eV, the mean ε₂, smoothed by 0.1 eV, has a peak of 12 at 5.6 eV.", "Light of 589 nm lies above the direct gap, so the index there is the real part of a complex one, which we haven't tested and which can change fast with the wavelength. The mean index rises by 0.3978 from 656 to 486 nm, for an Abbe number of 5.0, which doesn't count, since the crystal absorbs at or near those wavelengths.", "Sunlight (AM1.5G) offers 23.8 mA/cm² above the band gap of 1.66 eV, of which a film 500 nm thick on a mirror, with no reflection at its front, absorbs 14.1 by direct transitions. With only the radiative loss of a perfect absorber with that gap, a film's efficiency would be 17.5%.", "Spin–orbit coupling, which is left out, narrows the least direct gap by 0.30 eV, and may move the onsets by as much. The absorption at 589 nm could then be much stronger. A solar cell's efficiency could be far from this one."]}, "run_times": {"this_property": ["HSE06 single point with band energies (14 atoms, 36 k-points, bands at 5 k-points): 35 s on 16 vCPUs (AMD EPYC).", "r²SCAN+rVV10 single point with independent-particle optics (14 atoms, 36 k-points, 188 bands, k·p interpolation between the k-points): 84 s on 4 vCPUs (AMD EPYC).", "r²SCAN+rVV10 single point with independent-particle optics (14 atoms, 36 k-points, 1 k-point for the optics, 35 empty bands): 31 s on 4 vCPUs (AMD EPYC).", "Together these used 17 vCPU-minutes."]}}